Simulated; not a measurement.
{"formula": "BaNd2NiO5", "space_group": "Immm", "property": "band gap and magnetic moments under pressure", "method": {"name": "r²SCAN+U (U = 2.4 eV on Ni), from cells of slightly less and more volume with the shape and atoms relaxed, at 0 K", "program": "our DFT code", "known_error": "In our tests of r²SCAN on nine mostly stiff crystals without moments, the gap's dE/d ln V was on average 1.0 eV from the measured one and its dE/dP 7 meV per GPa, though a soft crystal's error per GPa can be many times that, and those tests say nothing of a magnet's slopes; none of those tests used our PAW files with 4f in the core."}, "notes": ["With 4f held in the core, the band edges are those of the other electrons, and the real crystal may have a 4f level between them.", "The remaining notes are on the crystal's structure and ground state.", "Nd is calculated as trivalent, with its 4f electrons held in the core, so their moment and levels are left out. Its PAW file is pslibrary's, regenerated with an added f projector that was set by agreement with VASP.", "In our tests on oxides of divalent Mn or Ni, the gap in r²SCAN with a U was mostly too narrow, by up to 1.8 eV.", "r²SCAN+U can choose the wrong magnetic order, or give one to a crystal that really has none."], "structure": {"cell": {"a": 3.837, "b": 5.942, "c": 11.739}, "sites": [["Ba", "2a", 0, 0, 0], ["Nd", "4j", 0.5, 0, 0.2975], ["Ni", "2c", 0.5, 0.5, 0], ["O", "2d", 0.5, 0, 0.5], ["O", "8l", 0, 0.2415, 0.3558]], "relaxed_in": "r²SCAN+U (U = 2.4 eV on Ni)", "starting_structure": "a measured one from the Crystallography Open Database"}, "values": {"gap_slope_with_pressure_meV_per_GPa": -34.0, "gap_slope_with_log_volume_eV": 4.46, "least_direct_gap_slope_with_log_volume_eV": 4.44, "log_moment_slope_with_log_volume": 0.04, "hydrostatic_bulk_modulus_GPa": 131}, "ground_state": {"method": "r²SCAN+U", "program": "our DFT code", "energy_above_hull_meV_per_atom": 0, "band_gap_eV": 2.6, "magnetic_order_without_4f_moments": "antiferromagnetic"}, "notes_on_the_results": {"notes": ["With 2% less and more volume (steps of 0.02 in ln V), and the shape and atoms relaxed, in the same magnetic order, the pressure changes by +2.74 and −2.51 GPa, which is a bulk modulus of 131 GPa. Each 1% of volume changes a by 0.30%, b by 0.38% and c by 0.32%.", "The r²SCAN+U gap changes by −93 meV when squeezed and by +86 meV when stretched, so dE/d ln V is 4.46 eV and dE/dP is −34.0 meV per GPa.", "The least direct gap changes by −92 meV when squeezed and by +86 meV when stretched, so its dE/d ln V is 4.44 eV and its dE/dP is −33.9 meV per GPa.", "The integral of the spin density's size, which is 0.23 μB per atom, changes by −0.09% when squeezed and by +0.09% when stretched, so d ln m/d ln V is 0.04."]}, "run_times": {"this_property": ["Our DFT code, r²SCAN+U relaxation in a fixed cell, 7 runs (18 atoms, 160 k-points, spin-polarised): from 46 s to 85 s (both of those: 4 steps) on 16 vCPUs (AMD EPYC), summing to 6.7 min.", "Our DFT code, r²SCAN+U single point with band energies, 3 runs (18 atoms, 160 k-points, spin-polarised): from 26 s (bands at 26 k-points) to 30 s (bands at 58 k-points) on 16 vCPUs (AMD EPYC), summing to 85 s.", "Together these used 2.2 vCPU-hours."]}}